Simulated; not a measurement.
{"formula": "GeSi", "space_group": "F-43m", "property": "a dopant's or impurity's charge states, levels and formation energy", "of": {"defect": "interstitial Na"}, "series": ["Guests between the atoms in GeSi (F-43m)", "Na between the atoms in different crystals"], "results": {"r²SCAN": {"method": {"name": "r²SCAN supercell at one k-point, searched from several starting structures in PBEsol, corrected for its size, and set against HSE06's band edges, with the energies of the states that are stable or nearly so from a larger supercell of 128 atoms at four k-points", "program": "VASP 6.6.1 for the supercells and the alignment of the band edges, and our DFT code for the host's permittivities, gap in HSE06 and competing phases, with our own scripts for the search, the relaxations and the size correction", "known_error": "As it's run here, against 10 measured levels of interstitials (all in Si or Ge), this method was 0.08 eV off on average, or 7% of the gap (18% at worst), where guessing mid-gap is 27% off. Any that it didn't find in the gap (2) count as at its edge. That passed our mark. The tests of the method as it's run here weren't blind: the calculation, and our rules for which values count, were refined after results on those cases had been seen, though nothing was fitted to them. Formation energies were checked only for 8 interstitial 3d metals in Si, and were 0.43 eV (16%) from measured ones on average, and mostly too low.", "formation_energies": "They are VASP's, all raised by 0.03 eV, which is our DFT code's difference from it on single points at a charge of +1, each with its own elements. That is because VASP's PAW files here are lighter."}, "values": {"host_band_gap_in_HSE06_eV": 1.09, "stable_charges": [1, 0], "transition_levels": [{"charges": "+1/0", "rests_on": "a hydrogen-like model with r²SCAN's band mass", "above_valence_band_eV": 1.07, "below_conduction_band_eV": 0.02, "kind": "shallow donor"}], "formation_energy_with_fermi_level_at_valence_band_top_eV": {"+1": 1.27, "0": 2.34}, "formation_energy_with_fermi_level_in_mid_gap_eV": 1.81, "growth_for_these_energies": {"favours_the_defect": "most", "chemical_potentials_from_elements_at_0_K_eV": {"Na": -0.42}, "in_equilibrium_with": ["the phases into which the crystal would decompose, in its place", "elemental Ge", "solid NaGe from the Materials Project"]}}, "bader_charges": {"method": "Bader's partition of r²SCAN's density in our DFT code, on VASP's structures and spins, in units of e. They are usually much smaller than formal charges.", "by_the_cell's_charge": {"+1": {"guest": 0.78, "nearest_neighbours": [{"element": "Ge", "count": 4, "mean_charge": -0.44, "in_the_perfect_crystal": -0.34}, {"element": "Si", "count": 6, "mean_charge": 0.22, "in_the_perfect_crystal": 0.34}]}}}, "second_code": {"method": "Our DFT code repeated the stable states in r²SCAN as single points on VASP's structures and spins, with its own PAW files and its own energies of the elements. It then searched each for a lower electronic state, with the spin free and the atoms held. The structures, the band edges, any change in a larger supercell and any hydrogen-like estimate are taken from the first calculation, so those aren't checked.", "formation_energy_from_the_elements_in_mid_gap": {"VASP_eV": 1.36, "dft_eV": 1.39, "difference_as_percent": 2.3}, "search_by_charge": {"+1": "It found no state more than 0.05 eV lower."}}}, "HSE06": {"method": {"name": "HSE06 supercell at one k-point, with the atoms relaxed from where r²SCAN left them after a search in PBEsol, and corrected for its size, with r²SCAN's changes of energy in a larger supercell of 128 atoms at four k-points", "program": "Our DFT code, after the semilocal runs in VASP 6.6.1, with our own scripts for the search, the relaxations and the size correction", "known_error": "As it's run here, against 9 measured levels of interstitials (all in Si or Ge), this method was 0.13 eV off on average, or 12% of the gap (28% at worst), where guessing mid-gap is 26% off. Any that it didn't find in the gap (2) count as at its edge. That missed our pass mark, since it lacked over a fifth of the levels. It gave no value for 1 more. The tests of the method as it's run here weren't blind: the calculation, and our rules for which values count, were refined after results on those cases had been seen, though nothing was fitted to them."}, "values": {"host_band_gap_eV": 1.09, "stable_charges": [1, 0], "transition_levels": [{"charges": "+1/0", "rests_on": "a hydrogen-like model with r²SCAN's band mass", "above_valence_band_eV": 1.07, "below_conduction_band_eV": 0.02, "kind": "shallow donor"}]}}, "DD-RSH-CAM": {"method": {"name": "DD-RSH-CAM supercell at one k-point, with the atoms relaxed from where r²SCAN left them after a search in PBEsol, and corrected for its size, with r²SCAN's changes of energy in a larger supercell of 128 atoms at four k-points", "program": "Our DFT code, after the semilocal runs in VASP 6.6.1, with our own scripts for the search, the relaxations and the size correction", "known_error": "As it's run here, against 9 measured levels of interstitials (all in Si or Ge), this method was 0.23 eV off on average, or 20% of the gap (54% at worst), and mostly too high, where guessing mid-gap is 26% off. Any that it didn't find in the gap (2) count as at its edge. That missed our pass mark, since it lacked over a fifth of the levels. It gave no value for 1 more. The tests of the method as it's run here weren't blind: the calculation, and our rules for which values count, were refined after results on those cases had been seen, though nothing was fitted to them."}, "values": {"host_band_gap_eV": 1.01, "stable_charges": [1, 0], "transition_levels": [{"charges": "+1/0", "rests_on": "a hydrogen-like model with r²SCAN's band mass", "above_valence_band_eV": 0.99, "below_conduction_band_eV": 0.02, "kind": "shallow donor"}]}}}, "agreement": "The functionals r²SCAN, HSE06 and DD-RSH-CAM agree that this defect can turn positive (a donor level), and that it is stable at a charge of +1 and 0. A level counts here however deep it is, and needn't dope the crystal. The one level that can be compared is (+1/0): r²SCAN, HSE06 and DD-RSH-CAM make it shallow by the same hydrogen-like model, and differ by under 1% of the gap. These results aren't independent: the hybrids start from r²SCAN's structures and spins, or from each other's, and try no other charge, and r²SCAN takes HSE06's band edges.", "formation_energy_from_the_elements_in_mid_gap": {"about": "The guest comes from its element at 0 K, and any atom that it replaces returns to its own, so no compound limits their chemical potentials. The Fermi level is in the middle of HSE06's gap, and each method has its own lowest charge there. The elements have r²SCAN's structures and magnetic orders in each method, but for weak moments and moves worth under 0.05 eV, and any change that r²SCAN found in a larger supercell is added in each. Unless it's noted otherwise, the r²SCAN and rev-vdW-DF2 values are VASP's, shifted by our DFT code's difference from it on single points in r²SCAN. The HSE06 value comes from the same code and supercells as its levels, with no dispersion forces. The rev-vdW-DF2 value comes from single points in VASP on r²SCAN's structures and spins, at each charge within 0.5 eV of the lowest in r²SCAN. HSE06's and rev-vdW-DF2's formation energies haven't been checked against measurements.", "r²SCAN": {"program": "VASP, shifted towards our DFT code", "charge": 1, "energy_eV": 1.39}, "HSE06": {"program": "our DFT code", "charge": 1, "energy_eV": 1.55, "by_charge_with_fermi_level_at_valence_band_top_eV": {"+1": 1.0}}, "rev-vdW-DF2": {"program": "VASP, shifted towards our DFT code", "charge": 1, "energy_eV": 1.54}, "agreement": {"on_the_sign": "they agree", "spread_eV": 0.16, "spread_as_percent_of_the_mean_size": 11}}, "explaining_quantities": {"about": "These are for the first supercell, and the charges that came out stable, except those whose energy is only an estimate. Each functional relaxes from the last one's structure, and stops once it's predicted to gain under 8 meV more (16 in r²SCAN, after its first step), so distances may be a few hundredths of an Å off its own minimum, or still the last one's. One k-point can split bonds that should be equal, by as much as 6% for a soft centre in a narrow gap, and so a splitting of that size doesn't show a real distortion. A guest's move off its site may be false too. Orbitals are Kohn–Sham ones at the supercell's one k-point, which misses the band edges, and count from that functional's own valence-band top with no correction for the cell's charge, so they aren't transition levels. The nearest atoms needn't all be bonded.", "host_band_edges_on_r²SCAN's_structure_with_the_mean_potentials_aligned": {"r²SCAN": {"valence_band_top_eV": 0.0, "conduction_band_bottom_eV": 0.78}, "HSE06": {"valence_band_top_eV": -0.21, "conduction_band_bottom_eV": 0.89}}, "host_static_permittivity_in_r²SCAN_principal_values": [13.0, 13.0, 13.0], "r²SCAN": {"moments_and_shares": "within VASP's atomic spheres", "by_charge": {"+1": {"no_atom_moved_in_this_functional": true, "nearest_atoms_Å": {"Ge": [2.53, 2.54, 2.54, 2.55], "Si": [2.8, 2.81, 2.82, 2.82, 2.82, 2.84]}, "largest_move_of_a_host_atom_Å": 0.16, "the_cell's_moment_μB": 0, "highest_filled_orbital": {"eV": -0.23, "percent_on_the_guest": 0}, "lowest_empty_orbital": {"eV": 1.14, "percent_on_the_guest": 1}}}}, "HSE06": {"moments_and_shares": "Hirshfeld's and Voronoi's, in our DFT code", "by_charge": {"+1": {"no_atom_moved_in_this_functional": true, "nearest_atoms_Å": {"Ge": [2.53, 2.54, 2.54, 2.55], "Si": [2.8, 2.81, 2.82, 2.82, 2.82, 2.84]}, "largest_move_of_a_host_atom_Å": 0.16, "the_cell's_moment_μB": 0, "highest_filled_orbital": {"eV": -0.3, "percent_on_the_guest": 0}, "lowest_empty_orbital": {"eV": 1.49, "percent_on_the_guest": 2}}}}, "DD-RSH-CAM": {"moments_and_shares": "Hirshfeld's and Voronoi's, in our DFT code", "by_charge": {"+1": {"no_atom_moved_in_this_functional": true, "nearest_atoms_Å": {"Ge": [2.53, 2.54, 2.54, 2.55], "Si": [2.8, 2.81, 2.82, 2.82, 2.82, 2.84]}, "largest_move_of_a_host_atom_Å": 0.16, "the_cell's_moment_μB": 0, "highest_filled_orbital": {"eV": -0.28, "percent_on_the_guest": 0}, "lowest_empty_orbital": {"eV": 1.39, "percent_on_the_guest": 2}}}}}, "structure": {"host": {"relaxed_in": "r²SCAN", "relaxed_by": "our DFT code", "cell": {"a": 5.547}, "sites": [["Ge", "4a", 0, 0, 0], ["Si", "4c", 0.25, 0.25, 0.25]], "starting_structure": "a calculated one from the Materials Project"}, "defect_in_r²SCAN": {"supercell_vectors_Å": [[-8.32, 0.0, 8.32], [0.0, 8.32, 8.32], [-8.32, 8.32, 0.0]], "the_16_nearest_atoms_from_the_guest_by_charge_Å": {"+1": [["Ge", -1.45, -1.48, 1.46], ["Ge", 1.46, -1.48, -1.46], ["Ge", 1.48, 1.46, 1.47], ["Ge", -1.47, 1.46, -1.48], ["Si", 0.0, 2.8, 0.0], ["Si", -2.81, -0.01, -0.01], ["Si", 0.01, -0.01, 2.82], ["Si", -0.01, -0.01, -2.82], ["Si", 2.82, -0.01, 0.01], ["Si", 0.0, -2.84, 0.0], ["Ge", -1.39, 4.15, 1.39], ["Ge", 1.4, 4.15, -1.4], ["Ge", -4.16, 1.38, 1.39], ["Ge", -1.39, 1.38, 4.17], ["Ge", 4.17, 1.38, -1.4], ["Ge", 1.4, 1.38, -4.17]]}}}, "notes": {"on all the methods": ["Charges from +1 to −1 were calculated, in a supercell of 54 atoms whose images lie 11.8 Å apart. There, at one mean-value k-point, away from Γ, VASP relaxed twelve defect structures with PBEsol, and then, with r²SCAN, the best at each charge that the defect held. A relaxation stops, often at its first step in the second functional, once it is predicted to gain under 4 meV more in the first or 8 meV in the second (16 after its first step), and that gain is counted. One that runs out of steps may have up to 50 meV left. The size correction (after Kumagai and Oba) uses a static permittivity of 13.0. Of the structures in PBEsol, 4 began from random places, at a charge of +1. Where PBEsol left other forms near the best there, the lowest few were relaxed in r²SCAN too. That stage found no clearly lower state that is counted.", "At a charge of +1, it has 4 Ge at 2.54 Å and 6 Si at 2.80 to 2.84 Å.", "Only its likeliest places and some random ones were calculated, so a lower one may have been missed.", "A guest that takes a host atom's site, and leaves that atom between the others, can count as this defect too, but the search often misses such forms. The values aren't compared with those of the two as separate defects, which may cost less.", "Only the nearest neighbours are listed, so longer bonds may be left out.", "Every value leaves out spin–orbit coupling, which in r²SCAN narrows the host's gap by 0.06 eV (7%).", "The host was relaxed with its symmetry kept. On a coarser k-mesh that both codes took, VASP's gap with the supercell's PAW files differs from our DFT code's in HSE06 by +0.009 eV (+0.9%), and in DD-RSH-CAM by +0.058 eV (+5.8%). The conduction-band bottom is set by our DFT code's gap, so depths below it from VASP's cells would change by as much against VASP's own.", "DD-RSH-CAM's share of exact exchange comes from the electronic permittivity in r²SCAN, and wasn't made self-consistent. Fitted to the screening in the random-phase approximation on r²SCAN's bands, its inverse range is 1.22 Å⁻¹.", "The search can still miss a lower structure. In 91 settled defects of a random sample, twelve further random starting structures at each charge that they held lowered the least energy at some Fermi level by over 0.1 eV in 11, in r²SCAN's first supercell. The median of those falls was 0.4 eV (17% of the gap), and the largest 1.9 eV. Counting unstable charges too, 27 of 424 states fell by over 0.1 eV. This record's values include no such further random structures.", "To scale any error here, 0.1 eV is 9.1% of this crystal's gap in HSE06. The tests and other runs of ours that the methods' notes cite mostly used earlier builds of the programs."], "on r²SCAN": ["Aligned by the mean electrostatic potential, HSE06's valence-band top lies 0.21 eV below r²SCAN's, and its conduction-band bottom 0.11 eV above r²SCAN's, whose gap is 0.78 eV with the supercell's settings. Unless it is said below, a deep level stays put while those edges move, so its depth changes by that edge's shift.", "With r²SCAN, VASP also relaxed the states that are stable or nearly so in a larger supercell, of 128 atoms whose images lie 15.7 Å apart, and corrected them likewise. That changed their energies by −0.02 eV at +1. In that cell they and the perfect crystal were last relaxed with four k-points in place of one, which by itself changed their energies by up to 0.01 eV. The results include those changes, while the structures are the first cell's. Any other charge takes the change of the nearest one that was repeated. Counting from the valence-band top, the first cell alone gave (+1/0) shallow, about 0.022 eV from the conduction-band bottom by a hydrogen-like model.", "The level (+1/0) is shallow: no deeper state of its electron was found by a search that began in PBEsol, and a hydrogen-like model with a calculated band mass of 0.28 free-electron masses binds it by roughly 0.022 eV.", "These energies put the crystal 14 meV per atom above its competing phases of other formulas, which is within the functional's error, so it is taken as level with them, which narrows the chemical potentials' range or fixes them. From its element at 0 K, whatever else that would form, it costs 0.42 eV less.", "The chemical potentials rest on energies at 0 K in r²SCAN, by our DFT code, of the elements, the host and any competing phases, each relaxed within its symmetry and searched for lower magnetic states in small cells. Those phases were picked from lists of known and predicted crystals by earlier calculations and learned potentials' estimates, so one may have been missed. Unmeasured cells that seem to be only the host with a little of the guest weren't counted."], "on HSE06": ["Our DFT code then relaxed the perfect cell and two of the defect's structures in HSE06, on the same lattice. The perfect cell's atoms hardly moved. The valence-band top is the perfect cell's highest level, moved by HSE06's step from its k-point to the true top, and the gap of 1.1 eV is HSE06's by our DFT code.", "At each structure's end our DFT code searched for a lower electronic state, with the net spin free. The atoms were held in that search, so it can miss a state that is lower only once they have moved. For the states that count it found none more than 0.03 eV lower.", "With r²SCAN, VASP also relaxed the states that are stable or nearly so in a larger supercell, of 128 atoms whose images lie 15.7 Å apart, and corrected them likewise. That changed their energies by −0.02 eV at +1. In that cell they and the perfect crystal were last relaxed with four k-points in place of one, which by itself changed their energies by up to 0.01 eV. HSE06 wasn't run in that cell, and its energies at those charges are given the same changes. Any other charge takes the change of the nearest one that was repeated.", "As the Fermi level rises through the gap, the defect's charge goes from +1 to 0. (+1/0) is shallow: no deeper state of its electron was found, and a hydrogen-like model with a calculated band mass of 0.28 free-electron masses binds it by roughly 0.022 eV. No negative state was found to be stable in the gap.", "Counting from the valence-band top, the study from r²SCAN's energies, in the same gap, has (+1/0) shallow, about 0.022 eV from the conduction-band bottom by a hydrogen-like model.", "In HSE06 some of the charge is in a band at a charge of 0, so that state is left out.", "The defect's own relaxation in HSE06 gained 0.00 eV at +1.", "These further numbers aren't settled. A state at a charge of 0 isn't counted, since some of the charge is in a band. If it is counted, then by HSE06's own states, at +1 and 0, (+1/0) lies 0.15 eV inside the conduction band. The energy of so spread an electron depends on the cell. At its one k-point, the perfect crystal's lowest empty level lies 0.46 eV above the conduction-band bottom, and the electron gains up to 0.11 eV by exchange with itself.", "A shallow level's depth isn't the hybrid's own, since the model takes the mass and permittivity that the study in r²SCAN used."], "on DD-RSH-CAM": ["Our DFT code then relaxed the perfect cell and two of the defect's structures in DD-RSH-CAM, on the same lattice. The perfect cell's atoms hardly moved. The valence-band top is the perfect cell's highest level, moved by DD-RSH-CAM's step from its k-point to the true top, and the gap of 1.0 eV is DD-RSH-CAM's by our DFT code. DD-RSH-CAM's share of exact exchange falls from 100% at short range to 8% at long range, which is the inverse of the crystal's electronic permittivity, and is half way between at 0.4 Å.", "At each structure's end our DFT code searched for a lower electronic state, with the net spin free. The atoms were held in that search, so it can miss a state that is lower only once they have moved. For the states that count it found none more than 0.03 eV lower.", "With r²SCAN, VASP also relaxed the states that are stable or nearly so in a larger supercell, of 128 atoms whose images lie 15.7 Å apart, and corrected them likewise. That changed their energies by −0.02 eV at +1. In that cell they and the perfect crystal were last relaxed with four k-points in place of one, which by itself changed their energies by up to 0.01 eV. DD-RSH-CAM wasn't run in that cell, and its energies at those charges are given the same changes. Any other charge takes the change of the nearest one that was repeated.", "As the Fermi level rises through the gap, the defect's charge goes from +1 to 0. (+1/0) is shallow: no deeper state of its electron was found, and a hydrogen-like model with a calculated band mass of 0.28 free-electron masses binds it by roughly 0.022 eV. No negative state was found to be stable in the gap.", "Counting from the valence-band top, the study from r²SCAN's energies, in HSE06's gap of 1.1 eV, has (+1/0) shallow, about 0.022 eV from the conduction-band bottom by a hydrogen-like model.", "In DD-RSH-CAM some of the charge is in a band at a charge of 0, so that state is left out.", "The defect's own relaxation in DD-RSH-CAM gained 0.00 eV at +1.", "These further numbers aren't settled. A state at a charge of 0 isn't counted, since some of the charge is in a band. If it is counted, then by DD-RSH-CAM's own states, at +1 and 0, (+1/0) lies 0.10 eV inside the conduction band. The energy of so spread an electron depends on the cell. At its one k-point, the perfect crystal's lowest empty level lies 0.44 eV above the conduction-band bottom, and the electron gains up to 0.14 eV by exchange with itself.", "A shallow level's depth isn't the hybrid's own, since the model takes the mass and permittivity that the study in r²SCAN used."]}, "run_times": ["HSE06 single point, with a search for lower states, in our DFT code (54 atoms): 113 s on 8 vCPUs (AMD EPYC).", "HSE06 relaxation, with a search for lower states, in our DFT code (54 atoms): 66 s on 8 vCPUs (AMD EPYC).", "HSE06 band edges of the host in our DFT code (2 atoms): 5 s on 16 vCPUs (AMD EPYC).", "HSE06 relaxation, with a search for lower states, in our DFT code (55 atoms): 17 s on one H100.", "HSE06 relaxation, with a search for lower states, in our DFT code (55 atoms): 12 s on one H200.", "DD-RSH-CAM single point, with a search for lower states, in our DFT code (54 atoms): 104 s on 8 vCPUs (AMD EPYC).", "DD-RSH-CAM relaxation, with a search for lower states, in our DFT code (54 atoms): 64 s on 8 vCPUs (AMD EPYC).", "DD-RSH-CAM band edges of the host in our DFT code (2 atoms): 7 s on 16 vCPUs (AMD EPYC).", "DD-RSH-CAM relaxation, with a search for lower states, in our DFT code, 2 runs (55 atoms): 15 to 27 s each on one H200.", "HSE06 single point of a reference in our DFT code (1 atoms): 14 s on 8 vCPUs (AMD EPYC).", "r²SCAN single point, with a search for lower states, in our DFT code, 2 runs (54 to 55 atoms): 33 to 35 s each on 8 vCPUs (AMD EPYC).", "r²SCAN single point of a reference in our DFT code (1 atoms): 6 s on 8 vCPUs (AMD EPYC)."]}